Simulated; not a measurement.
{"formula": "CmHCl2", "space_group": "R3m", "property": "one free layer's structure and bands, and the energy to peel it off the crystal", "method": {"name": "r²SCAN+rVV10, with HSE06 for the gap that is marked so", "program": "dft", "known_error": "Layers with moments or a Hubbard U are all but untested against measurement, and in our tests of r²SCAN+rVV10 on others its exfoliation energies lay within the wide scatter of measurements for three crystals and 35% under the one measurement for a fourth, the gaps of 11 monolayers were on average a fifth narrower than tunnelling spectra give on a substrate (which itself narrows them), and the ionisation energies of three dichalcogenides were within 0.15 eV of the usual values on a substrate, so that with the narrow gaps their affinities came out 0.4 to 0.6 eV too large, while wide-gap BN's ionisation energy was 1.5 eV too small. Those tests were all without HSE06."}, "notes": ["The gap is called direct or indirect in the zone of the layer's magnetic cell.", "X lies along the layer's a, and Y along its b.", "The f electrons may fill other orbitals in each run in HSE06 or with spin–orbit coupling, which isn't checked, so those gaps are less sure.", "The layer's other figures leave out spin–orbit coupling.", "The free layer keeps the order of spins that it has within the crystal, and no other was tried.", "The shortest contact between the crystal's layers is Cl–Cl.", "The layer was relaxed with about 14 Å of vacuum between its images, keeping its symmetry, and wasn't tested for distortions or unstable vibrations. Its cell is converged to about 0.3% by its stress, with any steps made between relaxations in fixed cells.", "The space group and the ground state are the bulk crystal's, as are the sizes of the errors in the later notes, though their warnings about the method hold for the layer too.", "The remaining notes are on the crystal's structure and ground state.", "Nearly all the compounds of Cm from which the hull is built are copies of like elements' compounds, so a missing competing phase is likelier than usual.", "The gap of a halide in r²SCAN+rVV10 is typically 25 to 35% too narrow, by our tests.", "With spin–orbit coupling a gap in r²SCAN+rVV10 is usually too narrow, so it needn't be nearer the real one than the gap without.", "r²SCAN+rVV10 can choose the wrong magnetic order, or give one to a crystal that really has none."], "caution": "Some of these results are doubtful; see the notes after them.", "values": {"exfoliation_energy_meV_per_Å2": 13.1, "exfoliation_energy_meV_per_atom": 42, "layer_band_gap_eV": 3.48, "layer_gap_is_direct": false, "layer_least_direct_gap_eV": 3.62, "layer_valence_top_at": "a point 0.6 of the way from Γ to Y", "layer_conduction_bottom_at": "X", "layer_band_gap_hse06_eV": 5.23, "layer_band_gap_with_spin_orbit_eV": 3.05, "layer_ionisation_energy_eV": 7.19, "layer_electron_affinity_eV": 3.71, "layer_magnetic_order": "antiferromagnetic", "layer_thickness_between_outermost_nuclei_Å": 3.56, "layer_strain_when_freed_percent": 0.0, "layer_spacing_in_the_crystal_Å": 6.48, "shortest_contact_between_layers_Å": 3.67}, "structure": {"free_layer": {"layer_group_in_its_standard_setting": "p-6m2", "cell": {"a": 3.836, "b": 6.643, "gamma": 90.0}, "columns": ["element", "x", "y", "height_Å", "moment_within_its_sphere_μB"], "atoms": [["Cm", 0.0, 0.6667, 0.0, -6.25], ["Cm", 0.5, 0.1667, 0.0, 6.25], ["H", 0.0, 0.3335, 0.0, 0.0], ["H", 0.5, 0.8335, 0.0, 0.0], ["Cl", 0.0, 0.9999, -1.782, 0.0], ["Cl", 0.5, 0.4999, -1.782, 0.0], ["Cl", 0.0, 0.9999, 1.782, 0.0], ["Cl", 0.5, 0.4999, 1.782, 0.0]], "relaxed_in": "r²SCAN+rVV10"}, "bulk_crystal": {"cell": {"a": 3.836, "c": 19.445}, "sites": [["Cm", "3a", 0, 0, 0], ["H", "3a", 0, 0, 0.3334], ["Cl", "3a", 0, 0, 0.5752], ["Cl", "3a", 0, 0, 0.7581]], "relaxed_in": "r²SCAN+rVV10", "starting_structure": "a guess, made by putting other elements into another crystal's structure, with its cell estimated from like compounds, by learned potentials and a fit to DFT's volumes"}}, "ground_state": {"method": "r²SCAN+rVV10", "program": "dft", "energy_above_hull_meV_per_atom": 0, "magnetic_order": "antiferromagnetic"}, "notes_on_the_results": {"notes": ["Where the edges lie is less sure than the gap, since other valleys may come close.", "In HSE06, by the DFT code, at the same positions and without spin–orbit coupling, the layer's gap is 5.23 eV. The crystal's gap in HSE06 is 4.98 eV.", "In the DFT code's r²SCAN+rVV10, the layer's gap is 3.05 eV with spin–orbit coupling and 3.48 eV without. The run with the coupling was started with the spins along the layer's normal.", "The cell given is the layer's magnetic one, with 2 times the area of its chemical cell.", "The layer keeps about the crystal's gap, which suggests that its f electrons fill the same orbitals. If they don't, the exfoliation energy may be far off."]}, "run_times": {"this_property": ["r²SCAN+rVV10 single point, 4 runs (8 atoms, spin-polarised): from 52 s (120 k-points) to 70 s (24 k-points, cell with vacuum) on 4 vCPUs (Intel Xeon), summing to 4.1 min.", "r²SCAN+rVV10 single point (8 atoms, 120 k-points, spin-polarised): 15 s on 16 vCPUs (AMD EPYC).", "r²SCAN+rVV10 relaxation in a fixed cell, 3 runs (8 atoms, 24 k-points, spin-polarised, cell with vacuum): from 36 s (3 steps) to 51 s (5 steps) on 16 vCPUs (AMD EPYC), summing to 2.1 min.", "r²SCAN+rVV10 single point with band energies, 6 runs (8 atoms, 24 k-points, spin-polarised, cell with vacuum): from 20 s (bands at 16 k-points) to 34 s (bands at 44 k-points) on 16 vCPUs (AMD EPYC), summing to 2.6 min.", "r²SCAN+rVV10 single point with band energies (8 atoms, 16 k-points, bands at 14 k-points, spin-polarised, cell with vacuum): 69 s on 4 vCPUs (Intel Xeon).", "HSE06 single point with band energies, 2 runs (8 atoms, spin-polarised): 91 s (36 k-points, bands at 4 k-points) and 3.9 min (18 k-points, bands at 5 k-points) on 16 vCPUs (AMD EPYC).", "r²SCAN+rVV10+SOC single point with band energies, 2 runs (8 atoms, 16 k-points, cell with vacuum): 78 s (bands at 14 k-points) and 2.9 min (with a search for the band edges over many further k-points) on 16 vCPUs (AMD EPYC).", "Together these used 4.2 vCPU-hours."]}}